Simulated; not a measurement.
{"case": "Cl as an interstitial at the interface of Sc₃Si₅(11-20) on Si(001)", "method": "The results below are calculated by density functional theory, and not measured. Each follows the name of its functional. The learned potential PET-MAD relaxed 322 starting structures. From its lowest, the roomiest holes and displacements of the best, r²SCAN in our DFT code (PAW, 500 eV, Gaussian smearing of 0.1 eV) relaxed 35 to 0.02 eV/Å on a shifted 3×2 k-mesh, and gave the listed sites' values on 6×4. The slab has a dipole correction. Its two ends are held, at the distance that PET-MAD's relaxation or else the clean cell gave, unless r²SCAN's stress across it was over 0.3 GPa and so reset that. HSE06, also in our DFT code, ran on the whole cell at r²SCAN's structures. Its value is its difference from r²SCAN on 3×2, added to r²SCAN's. Taking that on 2×1 instead moves the energies and shifts that are given by up to 0.10 eV. For 4 of HSE06's sites our DFT code warned that a state with a gap or unpaired electrons might lie lower, which wasn't pursued. Band edges are the bulk crystal's in the same functional, placed in the cell by the potential at its atoms. For the lower density, only each region's lowest site, and any undistorted rival of a distorted one, were relaxed again by r²SCAN in a wider cell, with spin where they had it and values on 3×3. The meshes leave a change of under about 0.03 eV between the densities unresolved. A site has spin only where a moment is given. Nothing has spin–orbit coupling.", "check_against_measurements": "This method failed its check against measurements: r²SCAN missed 14 segregation and partition energies at silicides and germanides by 0.46 eV (root mean square), against 0.28 eV for guessing zero, though nearly all of those rest on one study each and about half weren't at equilibrium. Its shifts at the lowest site missed 22 measured changes in the effective barrier, mostly at unknown densities of dopant, by 0.26 eV, against 0.29 eV for guessing no change, and had the right sign for only 11 of the 15 that were 0.1 eV or more. No measurement tested the segregation energy from the semiconductor's interior, which site is lowest, the barriers themselves, or any value in HSE06 or at the lower density.", "numerical_checks": "In 24 cases at contacts, r²SCAN single points in VASP came within 0.08 eV of our DFT code's for one segregation energy each and any shift, and a finer k-mesh moved those by up to 0.04 eV. A longer search found no lower site for that energy but for a form of Se in Si that only a dense sheet can take. A slab thinner by a fifth moved four dopants' energies at one contact by up to 0.07 eV from the semiconductor's interior and 0.13 eV from the metal's.", "limits": "This is one ordered interface at 0 K, with one dopant atom in each cell. It has no steps, dislocations, vacancies, clusters or second phases, which can dominate a real sample, and nothing tests whether so much of the dopant would dissolve.", "interface": "Calculated figures here are r²SCAN's, unless another method is named. Sc₃Si₅ (AlB₂ type with ordered vacancies, space group P-62m, with a = 6.30 and c = 3.89 Å before straining) is laid with its (11-20) face on Si(001), and its [0 0 0 1] direction along the semiconductor's [1 −1 0]. The semiconductor has r²SCAN's own lattice, and the contact is strained to fit it, by −0.9% along that direction and +5.8% across it. That leaves it under a mean tension of 2.7 GPa, which a relaxed film lacks. That stress lowers a dopant's energy inside the contact by about 0.08 eV for each 5 Å³ that it adds, and does the opposite for one that shrinks the crystal. This orientation was picked because it fits a small cell, and needn't be the one in which a real film grows. The Si ends in a plane of 6 Si, with 1 bond between those atoms. The next plane has 4 Si, and the one over it 6 Sc. The bonds from the semiconductor to the contact, up to 1.2 times the sum of the covalent radii, are 12 Si–Sc of 2.97 to 3.13 Å and 8 Si–Si of 2.37 to 2.38 Å. The slab has 29 Å of the semiconductor under 17 Å of the contact. The contact's far face is held on the strained crystal's sites, and is bare. Hydrogen closes every bond of the semiconductor's far face. The learned potential PET-MAD searched over where each crystal ends and how the two lie, with single atoms of Sc and Si added or removed, and r²SCAN relaxed 10 of its lowest structures. The lowest of those was taken. Short anneals with that potential then found no lower arrangement of the same atoms. The search may have missed a lower structure, and kept only abrupt ones, so any mixing or further reaction of the two crystals is left out. The structure wasn't compared with a measured one.", "definitions": "The segregation energy is that of the cell with Cl on the lowest site found at the interface, less that with it on the lowest found in one side's interior, both as an interstitial. It is negative where the dopant prefers the interface, which reaches from about 2.7 Å under the boundary to 4.2 Å over it. The boundary is the height at which Si, below, meets Sc₃Si₅. The energies in sites count from that lowest site at the interface. Every cell is neutral and has one dopant, so in an interior too the dopants form a sheet. Its carriers can pass to the other side, 1 to 2 nm away, so that reference isn't a bulk crystal's at a set Fermi level. The shift is the doped cell's barrier for electrons less the clean cell's, from the electrostatic potential at the deep atoms of each side, so that it includes any band bending in the first 1 to 2 nm. The barrier for holes changes by as much the other way. A barrier lies between the Fermi level and a band edge of bulk Si, and is negative where the Fermi level is in that band. Cl was also tried in place of Sc or Si, with DFT only where the potential put that near the lowest. Sites that replace different atoms are compared at the chemical potentials that the crystals Si and Sc₃Si₅ set.", "warnings": ["Some of these results are doubtful; see the notes after them."], "dopant_density_in_1e14_per_cm2": 1.12, "segregation_energy_eV": {"from the interior of Si": {"r2SCAN": -3.41, "HSE06": -3.47}, "from the interior of Sc₃Si₅": {"r2SCAN": -1.54, "HSE06": -1.6}}, "electron_barrier_shift_eV": {"r2SCAN": 0.06, "HSE06": 0.08}, "lowest_site_at_the_interface": {"relaxed_in": "r2SCAN", "place": "the interface", "sort": "as an interstitial", "height_over_the_boundary_A": 0.3, "neighbours": "1 Si at 2.18 Å and 2 Sc at 2.61 to 2.62 Å", "largest_move_of_another_atom_A": 0.8}, "partition_energy_eV": {"inside Sc₃Si₅ less inside Si": {"r2SCAN": -1.87, "HSE06": -1.86}}, "barriers_eV": {"r2SCAN": {"clean": {"for electrons": 0.06, "for holes": 0.71}, "doped": {"for electrons": 0.12, "for holes": 0.65}}, "HSE06": {"clean": {"for electrons": 0.14, "for holes": 1.01}, "doped": {"for electrons": 0.22, "for holes": 0.93}}}, "at_a_lower_density_in_r2SCAN": {"dopant_density_in_1e14_per_cm2": 0.56, "segregation_energy_eV": {"from the interior of Si": -3.19, "from the interior of Sc₃Si₅": -1.88}, "electron_barrier_shift_eV": 0.03, "neighbours_at_the_interface": "1 Si at 2.18 Å and 2 Sc at 2.62 to 2.63 Å"}, "over_all_sorts_of_site_in_r2SCAN": {"lowest_sort": {"at the interface": "in place of Si", "inside Si": "as an interstitial", "inside Sc₃Si₅": "in place of Si"}, "segregation_energy_eV": {"from the interior of Si": -4.22, "from the interior of Sc₃Si₅": -1.36}, "electron_barrier_shift_eV": 0.06}, "sites": [{"relaxed_in": "r2SCAN", "place": "the interior of Si", "sort": "as an interstitial", "height_over_the_boundary_A": -14.9, "neighbours": "2 Si at 2.16 Å", "largest_move_of_another_atom_A": 0.8, "counts_as_the_interface": false, "energy_eV": {"r2SCAN": 3.42}, "raises_the_upper_ends_levels_against_the_lowers_by_eV": {"r2SCAN": 0.14}}, {"relaxed_in": "r2SCAN", "place": "the interior of Si", "sort": "as an interstitial", "height_over_the_boundary_A": -14.3, "neighbours": "2 Si at 2.15 to 2.18 Å", "largest_move_of_another_atom_A": 0.8, "counts_as_the_interface": false, "energy_eV": {"r2SCAN": 3.41, "HSE06": 3.47}, "raises_the_upper_ends_levels_against_the_lowers_by_eV": {"r2SCAN": 0.14}}, {"relaxed_in": "r2SCAN", "place": "the interface", "sort": "as an interstitial", "height_over_the_boundary_A": 0.0, "neighbours": "2 Sc at 2.53 Å", "largest_move_of_another_atom_A": 0.9, "counts_as_the_interface": true, "energy_eV": {"r2SCAN": 0.28}, "electron_barrier_shift_eV": {"r2SCAN": 0.17}}, {"relaxed_in": "r2SCAN", "place": "the interface", "sort": "as an interstitial", "height_over_the_boundary_A": 0.0, "neighbours": "2 Sc at 2.56 Å", "largest_move_of_another_atom_A": 0.9, "counts_as_the_interface": true, "energy_eV": {"r2SCAN": 0.28}, "electron_barrier_shift_eV": {"r2SCAN": 0.15}}, {"relaxed_in": "r2SCAN", "place": "the interface", "sort": "as an interstitial", "height_over_the_boundary_A": 0.0, "neighbours": "2 Sc at 2.53 Å", "largest_move_of_another_atom_A": 0.8, "counts_as_the_interface": true, "energy_eV": {"r2SCAN": 0.24}, "electron_barrier_shift_eV": {"r2SCAN": 0.23}}, {"relaxed_in": "r2SCAN", "place": "the interface", "sort": "as an interstitial", "height_over_the_boundary_A": 0.3, "neighbours": "1 Si at 2.18 Å and 2 Sc at 2.61 to 2.62 Å", "largest_move_of_another_atom_A": 0.8, "counts_as_the_interface": true, "energy_eV": {"r2SCAN": 0.0, "HSE06": 0.0}, "electron_barrier_shift_eV": {"r2SCAN": 0.06, "HSE06": 0.08}}, {"relaxed_in": "r2SCAN", "place": "the interface", "sort": "in place of Si", "height_over_the_boundary_A": 0.9, "neighbours": "4 Sc at 2.67 to 2.70 Å", "replaces_atom": 154, "moved_off_that_site_A": 1.6, "counts_as_the_interface": true, "energy_eV": {"r2SCAN": -0.8, "HSE06": -0.75}, "electron_barrier_shift_eV": {"r2SCAN": 0.06, "HSE06": 0.09}}, {"relaxed_in": "r2SCAN", "place": "the interior of Sc₃Si₅", "sort": "as an interstitial", "height_over_the_boundary_A": 8.2, "neighbours": "3 Sc at 2.48 to 2.66 Å", "largest_move_of_another_atom_A": 0.8, "counts_as_the_interface": false, "energy_eV": {"r2SCAN": 1.58}}, {"relaxed_in": "r2SCAN", "place": "the interior of Sc₃Si₅", "sort": "in place of Si", "height_over_the_boundary_A": 10.0, "neighbours": "6 Sc at 2.74 to 3.10 Å", "replaces_atom": 216, "largest_move_of_another_atom_A": 1.4, "counts_as_the_interface": false, "energy_eV": {"r2SCAN": 0.56}}, {"relaxed_in": "r2SCAN", "place": "the interior of Sc₃Si₅", "sort": "as an interstitial", "height_over_the_boundary_A": 11.4, "neighbours": "3 Sc at 2.48 to 2.67 Å", "largest_move_of_another_atom_A": 0.8, "counts_as_the_interface": false, "energy_eV": {"r2SCAN": 1.54, "HSE06": 1.6}}], "change_in_an_electrons_potential_energy": {"about": "In r²SCAN, with the dopant on that lowest site: the median over the other atoms in slices of 4 Å, against the deep atoms of Si.", "height_over_the_boundary_A": [-29, -27, -22, -18, -14, -10, -6, -2, 2, 6, 10, 14, 17], "eV": [0.0, 0.0, 0.0, 0.0, 0.0, 0.0, 0.0, 0.0, -0.04, 0.0, -0.06, -0.07, -0.07]}, "structures": {"about": "Cartesian positions in Å, both relaxed in r²SCAN. The doped one has the lowest site at the interface, and began from PET-MAD's relaxed structure. Atoms count from 1.", "cell": [[7.6993, 0.0, 0.0], [0.0, 11.5489, 0.0], [0.0, 0.0, 61.4403]], "boundary_z": 37.01, "held_atoms": [1, 2, 9, 10, 17, 18, 25, 26, 33, 34, 41, 42, 49, 50, 51, 52, 53, 54, 55, 56, 57, 58, 59, 60, 203, 204, 205, 206, 207, 208, 231, 232, 233, 234, 235, 236], "clean": ["Si 1.612 9.623 7.817", "Si 1.960 11.547 9.103", "Si 3.880 7.698 10.462", "Si 3.843 9.622 11.823", "Si 5.769 5.773 13.184", "Si 5.771 7.698 14.546", "Si 7.696 3.849 15.907", "Si 7.696 5.773 17.268", "Si 1.611 1.923 7.817", "Si 1.960 3.848 9.103", "Si 3.880 11.547 10.463", "Si 3.843 1.923 11.823", "Si 5.768 9.623 13.184", "Si 5.771 11.548 14.545", "Si 7.696 7.698 15.907", "Si 7.696 9.623 17.268", "Si 1.612 5.772 7.815", "Si 1.960 7.697 9.101", "Si 3.880 3.848 10.462", "Si 3.844 5.773 11.822", "Si 5.768 1.924 13.184", "Si 5.771 3.849 14.545", "Si 7.696 11.548 15.907", "Si 7.696 1.924 17.268", "Si 5.461 9.623 7.817", "Si 5.809 11.547 9.104", "Si 0.031 7.698 10.462", "Si 7.694 9.623 11.823", "Si 1.919 5.773 13.184", "Si 1.922 7.698 14.546", "Si 3.846 3.849 15.907", "Si 3.847 5.773 17.270", "Si 5.461 1.923 7.818", "Si 5.810 3.848 9.103", "Si 0.031 11.548 10.463", "Si 7.693 1.924 11.823", "Si 1.919 9.623 13.184", "Si 1.922 11.548 14.546", "Si 3.846 7.698 15.908", "Si 3.847 9.623 17.269", "Si 5.461 5.773 7.819", "Si 5.810 7.699 9.102", "Si 0.031 3.848 10.463", "Si 7.693 5.774 11.823", "Si 1.919 1.924 13.184", "Si 1.922 3.849 14.545", "Si 3.846 11.548 15.908", "Si 3.847 1.924 17.270", "H 0.139 9.620 7.616", "H 2.179 9.625 6.444", "H 0.138 1.923 7.613", "H 2.178 1.923 6.444", "H 0.140 5.771 7.607", "H 2.183 5.771 6.444", "H 6.030 9.625 6.444", "H 3.989 9.624 7.611", "H 3.988 1.925 7.616", "H 6.027 1.922 6.444", "H 6.025 5.771 6.445", "H 3.988 5.775 7.619", "Si 1.921 1.924 18.631", "Si 1.921 3.849 19.993", "Si 3.847 11.548 21.353", "Si 3.847 1.924 22.714", "Si 5.771 9.623 24.077", "Si 5.768 11.547 25.440", "Si 7.697 7.697 26.792", "Si 7.697 9.624 28.146", "Si 1.915 5.775 29.522", "Si 1.898 7.696 30.891", "Si 3.847 3.857 32.232", "Si 1.921 5.773 18.631", "Si 1.922 7.698 19.992", "Si 3.847 3.849 21.352", "Si 3.847 5.773 22.714", "Si 5.769 1.923 24.079", "Si 5.769 3.849 25.440", "Si 7.697 0.002 26.793", "Si 7.697 1.924 28.158", "Si 1.897 9.624 29.532", "Si 1.901 0.002 30.892", "Si 3.847 7.711 32.206", "Si 1.921 9.623 18.631", "Si 1.921 11.548 19.992", "Si 3.847 7.698 21.353", "Si 3.847 9.624 22.714", "Si 5.769 5.774 24.079", "Si 5.767 7.700 25.440", "Si 7.697 3.848 26.797", "Si 7.697 5.775 28.154", "Si 1.920 1.922 29.522", "Si 1.921 3.849 30.879", "Si 3.847 11.531 32.213", "Si 5.772 1.924 18.631", "Si 5.773 3.849 19.993", "Si 7.697 11.548 21.355", "Si 7.697 1.923 22.720", "Si 1.924 9.623 24.077", "Si 1.926 11.547 25.440", "Si 3.847 7.705 26.812", "Si 3.847 9.624 28.191", "Si 5.779 5.775 29.522", "Si 5.795 7.696 30.891", "Si 7.696 3.840 32.241", "Si 5.772 5.773 18.631", "Si 5.772 7.698 19.992", "Si 7.697 3.849 21.358", "Si 7.697 5.775 22.720", "Si 1.926 1.923 24.079", "Si 1.925 3.849 25.440", "Si 3.847 11.541 26.810", "Si 3.847 1.920 28.165", "Si 5.797 9.624 29.532", "Si 5.793 0.002 30.892", "Si 7.696 7.661 32.301", "Si 5.772 9.623 18.631", "Si 5.772 11.548 19.992", "Si 7.697 7.698 21.355", "Si 7.697 9.623 22.717", "Si 1.925 5.774 24.079", "Si 1.927 7.700 25.440", "Si 3.847 3.849 26.807", "Si 3.847 5.777 28.168", "Si 5.774 1.922 29.522", "Si 5.773 3.849 30.879", "Si 7.696 0.042 32.299", "Si 3.846 5.809 33.565", "Si 5.703 2.028 34.978", "Si 5.066 3.852 36.390", "Si 7.696 0.201 37.576", "Si 3.847 9.616 33.587", "Si 5.723 5.667 34.976", "Si 5.811 7.656 36.257", "Si 3.846 1.902 33.548", "Si 5.766 9.623 34.952", "Si 5.719 0.039 36.260", "Si 7.696 7.516 37.722", "Si 7.696 5.704 33.667", "Si 1.990 2.028 34.978", "Si 2.627 3.852 36.390", "Si 3.846 0.170 37.734", "Si 7.696 9.631 33.609", "Si 1.970 5.667 34.976", "Si 1.881 7.657 36.257", "Si 7.696 1.983 33.689", "Si 1.927 9.623 34.952", "Si 1.974 0.039 36.260", "Si 3.846 7.515 37.580", "Sc 5.730 5.645 38.665", "Sc 5.792 2.062 38.659", "Sc 5.774 9.625 38.505", "Si 7.696 8.463 40.031", "Si 7.696 11.102 39.849", "Si 7.696 3.878 39.493", "Si 7.696 1.880 40.725", "Si 7.696 5.928 40.666", "Sc 5.781 0.092 41.779", "Sc 5.760 7.609 41.782", "Sc 5.772 3.851 41.670", "Si 7.696 2.369 43.061", "Si 7.696 5.395 43.002", "Si 7.696 9.623 42.428", "Si 7.696 7.673 43.831", "Si 7.696 0.046 43.830", "Sc 1.963 5.645 38.665", "Sc 1.901 2.062 38.659", "Sc 1.918 9.625 38.506", "Si 3.846 8.142 39.850", "Si 3.846 10.765 40.042", "Si 3.846 3.824 39.543", "Si 3.846 1.756 40.666", "Si 3.846 5.828 40.740", "Sc 1.912 0.092 41.779", "Sc 1.932 7.609 41.782", "Sc 1.921 3.851 41.670", "Si 3.846 2.286 42.998", "Si 3.846 5.348 43.068", "Si 3.846 9.626 42.438", "Si 3.846 7.661 43.840", "Si 3.846 0.022 43.839", "Sc 5.782 5.914 44.964", "Sc 5.764 1.788 44.961", "Sc 5.775 9.625 44.739", "Si 7.696 8.082 46.165", "Si 7.696 11.174 46.166", "Si 7.696 3.846 45.509", "Si 7.696 1.919 46.977", "Si 7.696 5.784 46.978", "Sc 5.770 0.152 48.126", "Sc 5.772 7.549 48.126", "Sc 5.769 3.851 47.872", "Si 7.696 2.297 49.312", "Si 7.696 5.402 49.315", "Si 7.696 9.626 48.685", "Si 7.696 7.701 50.164", "Si 7.696 -0.001 50.164", "Sc 5.771 5.949 51.251", "Sc 5.772 1.751 51.251", "Sc 5.772 9.624 51.050", "Si 7.696 8.220 52.550", "Si 7.696 11.029 52.549", "Si 7.696 3.850 51.865", "Si 7.696 1.890 53.252", "Si 7.696 5.809 53.252", "Sc 5.771 0.134 54.376", "Sc 5.771 7.565 54.376", "Sc 5.771 3.849 54.126", "Si 7.696 9.624 54.940", "Sc 1.911 5.914 44.963", "Sc 1.928 1.788 44.961", "Sc 1.917 9.625 44.739", "Si 3.846 8.094 46.174", "Si 3.846 11.153 46.172", "Si 3.846 3.856 45.514", "Si 3.846 1.911 46.975", "Si 3.846 5.789 46.975", "Sc 1.922 0.152 48.126", "Sc 1.920 7.549 48.126", "Sc 1.924 3.851 47.872", "Si 3.846 2.293 49.312", "Si 3.847 5.407 49.311", "Si 3.846 9.624 48.685", "Si 3.846 7.702 50.164", "Si 3.846 -0.002 50.165", "Sc 1.922 5.949 51.251", "Sc 1.921 1.751 51.251", "Sc 1.921 9.624 51.050", "Si 3.847 8.220 52.549", "Si 3.847 11.027 52.550", "Si 3.847 3.849 51.864", "Si 3.846 1.890 53.252", "Si 3.846 5.809 53.252", "Sc 1.922 0.134 54.376", "Sc 1.922 7.565 54.376", "Sc 1.922 3.849 54.126", "Si 3.846 9.624 54.940"], "doped": ["Si 1.612 9.623 7.452", "Si 1.960 11.547 8.737", "Si 3.883 7.698 10.096", "Si 3.854 9.622 11.457", "Si 5.782 5.774 12.818", "Si 5.791 7.699 14.180", "Si 7.718 3.849 15.540", "Si 7.725 5.774 16.901", "Si 1.611 1.923 7.451", "Si 1.960 3.848 8.737", "Si 3.882 11.548 10.097", "Si 3.855 1.924 11.457", "Si 5.782 9.623 12.818", "Si 5.791 11.548 14.180", "Si 7.718 7.699 15.541", "Si 7.725 9.623 16.903", "Si 1.612 5.772 7.450", "Si 1.960 7.697 8.736", "Si 3.883 3.848 10.097", "Si 3.855 5.773 11.457", "Si 5.782 1.924 12.818", "Si 5.791 3.849 14.179", "Si 7.718 11.548 15.541", "Si 7.725 1.924 16.901", "Si 5.461 9.623 7.451", "Si 5.809 11.547 8.738", "Si 0.033 7.698 10.097", "Si 7.704 9.623 11.457", "Si 1.932 5.774 12.818", "Si 1.942 7.699 14.179", "Si 3.868 3.849 15.541", "Si 3.875 5.774 16.903", "Si 5.461 1.923 7.452", "Si 5.810 3.848 8.737", "Si 0.033 11.548 10.097", "Si 7.704 1.924 11.457", "Si 1.932 9.623 12.818", "Si 1.942 11.548 14.180", "Si 3.868 7.699 15.542", "Si 3.875 9.623 16.904", "Si 5.461 5.773 7.453", "Si 5.810 7.699 8.737", "Si 0.033 3.848 10.097", "Si 7.704 5.774 11.457", "Si 1.932 1.924 12.818", "Si 1.942 3.849 14.179", "Si 3.868 11.548 15.542", "Si 3.875 1.924 16.903", "H 0.139 9.620 7.251", "H 2.179 9.625 6.079", "H 0.138 1.923 7.248", "H 2.178 1.923 6.078", "H 0.140 5.771 7.241", "H 2.183 5.771 6.078", "H 6.030 9.625 6.079", "H 3.989 9.624 7.245", "H 3.988 1.925 7.250", "H 6.027 1.922 6.079", "H 6.025 5.771 6.079", "H 3.988 5.775 7.254", "Si 1.952 1.924 18.264", "Si 1.958 3.849 19.626", "Si 3.888 11.550 20.987", "Si 3.895 1.928 22.346", "Si 5.819 9.624 23.712", "Si 5.823 11.550 25.073", "Si 7.761 7.694 26.416", "Si 7.777 9.626 27.755", "Si 1.977 5.785 29.176", "Si 1.963 7.714 30.545", "Si 3.937 3.860 31.854", "Si 1.952 5.774 18.264", "Si 1.959 7.698 19.628", "Si 3.888 3.850 20.983", "Si 3.895 5.771 22.347", "Si 5.817 1.928 23.715", "Si 5.823 3.850 25.085", "Si 7.761 0.008 26.417", "Si 7.764 1.919 27.799", "Si 1.963 9.626 29.164", "Si 1.968 -0.013 30.548", "Si 3.944 7.773 31.820", "Si 1.952 9.624 18.266", "Si 1.959 11.549 19.628", "Si 3.888 7.698 20.987", "Si 3.895 9.624 22.346", "Si 5.817 5.772 23.716", "Si 5.822 7.699 25.074", "Si 7.755 3.849 26.442", "Si 7.763 5.781 27.794", "Si 1.984 1.914 29.176", "Si 1.990 3.850 30.525", "Si 3.942 11.471 31.836", "Si 5.803 1.924 18.263", "Si 5.811 3.849 19.624", "Si 7.736 11.550 20.991", "Si 7.742 1.927 22.354", "Si 1.973 9.624 23.707", "Si 1.984 11.552 25.063", "Si 3.901 7.703 26.442", "Si 3.905 9.625 27.812", "Si 5.846 5.789 29.159", "Si 5.878 7.735 30.502", "Si 7.759 3.838 31.881", "Si 5.803 5.774 18.263", "Si 5.810 7.698 19.626", "Si 7.735 3.850 20.990", "Si 7.742 5.773 22.354", "Si 1.975 1.930 23.709", "Si 1.980 3.850 25.080", "Si 3.901 11.545 26.439", "Si 3.906 1.916 27.807", "Si 5.875 9.627 29.117", "Si 5.871 -0.031 30.506", "Si 7.749 7.705 31.951", "Si 5.803 9.624 18.265", "Si 5.810 11.550 19.626", "Si 7.736 7.697 20.990", "Si 7.742 9.624 22.350", "Si 1.975 5.770 23.710", "Si 1.985 7.697 25.064", "Si 3.901 3.851 26.453", "Si 3.906 5.784 27.813", "Si 5.840 1.910 29.158", "Si 5.852 3.849 30.497", "Si 7.748 0.008 31.945", "Si 4.008 5.864 33.130", "Si 5.778 1.988 34.659", "Si 5.204 3.855 36.077", "Si 7.706 0.227 37.257", "Si 3.903 9.609 33.306", "Si 5.812 5.709 34.656", "Si 5.907 7.640 36.036", "Si 3.999 1.855 33.116", "Si 5.809 9.623 34.710", "Si 5.666 0.056 36.034", "Si 7.727 7.567 37.603", "Si 7.750 5.729 33.275", "Si 2.100 1.863 34.466", "Si 2.884 3.856 35.419", "Si 3.848 0.127 37.633", "Si 7.741 9.640 33.335", "Si 2.088 5.838 34.449", "Si 1.854 7.625 36.018", "Si 7.745 1.958 33.306", "Si 1.972 9.622 34.699", "Si 2.075 0.065 36.033", "Si 3.862 7.457 37.272", "Sc 5.670 5.629 38.637", "Sc 5.751 2.049 38.638", "Sc 5.762 9.624 38.440", "Si 7.664 9.227 40.388", "Si 7.651 11.496 39.545", "Si 7.581 3.857 39.602", "Si 7.635 1.913 40.936", "Si 7.624 5.980 40.661", "Sc 5.753 -0.013 41.714", "Sc 5.720 7.704 41.712", "Sc 5.715 3.844 41.708", "Si 7.656 2.742 43.304", "Si 7.651 5.390 42.991", "Si 7.664 9.664 42.690", "Si 7.662 7.633 43.820", "Si 7.664 0.233 43.756", "Sc 1.908 5.740 38.792", "Sc 1.818 1.971 38.792", "Sc 1.897 9.618 38.473", "Si 3.831 7.760 39.556", "Si 3.825 10.035 40.374", "Si 3.796 3.828 39.554", "Si 3.824 1.718 40.662", "Si 3.820 5.770 40.911", "Sc 1.872 -0.012 41.701", "Sc 1.900 7.695 41.712", "Sc 1.877 3.846 41.690", "Si 3.808 2.309 42.995", "Si 3.810 4.992 43.287", "Si 3.815 9.584 42.681", "Si 3.814 7.478 43.765", "Si 3.815 0.064 43.820", "Sc 5.770 5.894 44.961", "Sc 5.709 1.805 44.959", "Sc 5.743 9.624 44.762", "Si 7.670 8.094 46.149", "Si 7.673 11.200 46.095", "Si 7.666 3.839 45.594", "Si 7.672 1.899 46.983", "Si 7.672 5.809 46.992", "Sc 5.755 0.138 48.109", "Sc 5.748 7.559 48.111", "Sc 5.749 3.849 47.878", "Si 7.682 2.283 49.310", "Si 7.682 5.406 49.323", "Si 7.680 9.621 48.675", "Si 7.684 7.704 50.159", "Si 7.684 -0.008 50.161", "Sc 5.763 5.954 51.253", "Sc 5.764 1.744 51.253", "Sc 5.763 9.623 51.051", "Si 7.691 8.213 52.546", "Si 7.691 11.024 52.553", "Si 7.690 3.852 51.866", "Si 7.696 1.890 53.252", "Si 7.696 5.809 53.252", "Sc 5.771 0.134 54.376", "Sc 5.771 7.565 54.376", "Sc 5.771 3.849 54.126", "Si 7.696 9.624 54.940", "Sc 1.859 5.892 44.953", "Sc 1.919 1.808 44.954", "Sc 1.893 9.624 44.752", "Si 3.818 8.052 46.102", "Si 3.820 11.152 46.149", "Si 3.816 3.861 45.580", "Si 3.821 1.891 46.989", "Si 3.820 5.798 46.981", "Sc 1.899 0.139 48.110", "Sc 1.905 7.559 48.110", "Sc 1.901 3.849 47.879", "Si 3.832 2.289 49.321", "Si 3.831 5.417 49.309", "Si 3.830 9.625 48.673", "Si 3.834 7.707 50.162", "Si 3.834 -0.007 50.158", "Sc 1.915 5.953 51.254", "Sc 1.913 1.745 51.253", "Sc 1.912 9.624 51.052", "Si 3.842 8.224 52.553", "Si 3.842 11.035 52.545", "Si 3.840 3.847 51.866", "Si 3.847 1.890 53.252", "Si 3.847 5.809 53.252", "Sc 1.922 0.134 54.376", "Sc 1.922 7.565 54.376", "Sc 1.922 3.849 54.126", "Si 3.847 9.624 54.940", "Cl 1.413 3.873 37.033"]}, "notes_on_the_results": {"warnings": ["At the interface r²SCAN puts Cl 0.80 eV lower in place of Si, so the main values aren't those of its lowest site.", "In r²SCAN the segregation energy from Si changes by +0.22 eV at the lower density, so the main value isn't a lone dopant's.", "Inside Sc₃Si₅, r²SCAN puts Cl 0.99 eV lower in place of Si, so the main value from there isn't counted from its lowest site.", "In r²SCAN the segregation energy from Sc₃Si₅ changes by −0.34 eV at the lower density, so the main value isn't a lone dopant's."]}, "run_times": ["r²SCAN relaxation in our DFT code, 56 runs (236 to 237 atoms): 219 to 1,074 s each on 16 vCPUs (AMD EPYC).", "search of the dopant's sites with the learned potential PET-MAD (236 atoms): 1,426 s on 16 vCPUs (AMD EPYC).", "r²SCAN single point in our DFT code, 14 runs (2 to 237 atoms): 3 to 722 s each on 16 vCPUs (AMD EPYC, Intel Xeon).", "r²SCAN relaxation in our DFT code, 9 runs (237 to 473 atoms): 378 to 1,159 s each on 32 vCPUs (AMD EPYC).", "r²SCAN single point in our DFT code, 14 runs (236 to 473 atoms): 344 to 914 s each on 32 vCPUs (AMD EPYC).", "HSE06 single point in our DFT code, 9 runs (236 to 237 atoms): 143 to 419 s each on 32 vCPUs (AMD EPYC).", "HSE06 single point in our DFT code, 2 runs (2 to 236 atoms): 7 to 242 s each on 16 vCPUs (AMD EPYC).", "r²SCAN band edges of a bulk crystal in our DFT code, 2 runs (2 atoms): 5 s each on 16 vCPUs (AMD EPYC).", "HSE06 band edges of a bulk crystal in our DFT code (2 atoms): 7 s on 16 vCPUs (AMD EPYC)."]}